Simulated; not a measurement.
{"formula": "CdCO3", "space_group": "R-3c", "property": "relaxed structure and ground state", "method": {"name": "r²SCAN+D3", "program": "dft", "in_general": "The crystal is relaxed with density functional theory in a plane-wave PAW code, using r²SCAN+D3, with spin. That is r²SCAN, a meta-GGA functional, with the D3(BJ) correction for dispersion forces. DFT starts from a learned potential's guess (PET-MAD or PET-OMat) where that lies near the starting structure, and from the starting structure too where the guess goes far. A few collinear magnetic orders are tried wherever a moment survives, and the relaxation keeps the starting symmetry unless such an order lowers it. All this is at 0 K, for perfectly ordered crystals, without zero-point energy, spin–orbit coupling or a Hubbard U. D3 adds an attraction between pairs of atoms, whose strength goes by their elements and their numbers of neighbours. It is used with Becke–Johnson damping and without its three-body term. D4 has one, but its pair terms differ too, since they depend on charges and have other fitted numbers. In the binding between layers, chains or molecules, that difference outweighed the triples in about half of 38 crystals that we compared. For some elements the pairs' strength can change abruptly with the number of neighbours, which put steps of up to 75 meV per atom in the energies of their measured crystals as we scaled the cells. Such steps turned up with Cr, Mn, Fe, Co, Ni, Ge, Mo, Tc, Ru, Pd, In, Sn, W, Re, Tl and Pb, though seldom with some of them."}, "values": {"volume_Å3_per_atom": 11.4, "density_g_per_cm3": 5.02, "formation_energy_eV_per_atom": -1.525, "band_gap_eV": 3.52, "least_direct_gap_eV": 4.44, "magnetic_order": "none"}, "structure": {"cell": {"a": 4.941, "c": 16.173}, "sites": [["Cd", "6b", 0, 0, 0], ["C", "6a", 0, 0, 0.25], ["O", "18e", 0.2602, 0, 0.25]], "relaxed_in": "r²SCAN+D3", "starting_structure": "a measured one from the Crystallography Open Database", "before_relaxation": {"space_group": "R-3c", "cell": {"a": 4.92, "c": 16.298}, "sites": [["Cd", "6b", 0, 0, 0], ["C", "6a", 0, 0, 0.25], ["O", "18e", 0.2614, 0, 0.25]]}}, "measured": ["Measured at an unlisted temperature: a = 4.920 Å and c = 16.298 Å (American Mineralogist 46, 1283, 1961; COD 9000100). The relaxed volume is 0.1% larger. In the measured cell, the relaxed fractional coordinates put every atom within 0.01 Å of its measured place."], "notes_on_the_results": {"notes": ["Relaxed CdCO₃: space group R-3c, 10 atoms in the primitive cell, 11.40 Å³ per atom, 5.02 g/cm³", "Neighbours: Cd has 6 O at 2.29 Å [CdO₆ octahedron]. C has 3 O at 1.29 Å. O has 1 C at 1.29 Å and 2 Cd at 2.29 Å. The shortest Cd–Cd distance is 3.92 Å.", "Formation energy: −1.525 eV per atom, from hcp Cd (space group P6_3/mmc), graphite (space group P6_3/mmc) and O₂ molecules.", "Magnetism: no moments survive from a start with parallel spins.", "Band gap (r²SCAN+D3): 3.52 eV, indirect, from the zone-boundary point k = (0, 0.5, 1) to Γ. The least direct gap is 4.44 eV, at Γ. Here k is in the reciprocal axes of the conventional cell."]}, "run_times": {"this_calculation": ["r²SCAN+D3 single point, 2 runs (10 atoms): 6 s (432 k-points) and 11 s (108 k-points, spin-polarised) on 4 vCPUs (AMD EPYC).", "r²SCAN+D3 relaxation (10 atoms, 108 k-points, 4 steps): 8 s on 4 vCPUs (AMD EPYC).", "r²SCAN+D3 single point with band energies, 3 runs (10 atoms, 108 k-points): from 4 s (bands at 20 k-points) to 7 s (bands at 90 k-points) on 4 vCPUs (AMD EPYC), summing to 16 s.", "s-dftd3, D3 dispersion energies at several volumes (10 atoms): 1 s on 4 vCPUs (Intel Xeon).", "Together these used 2.8 vCPU-minutes."]}}